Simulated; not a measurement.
{"series": "Ti(N(CH3)2)3(Cp)* + H* → Ti(N(CH3)2)2(Cp)* + HN(CH3)2* (Cp is cyclopentadienyl, C5H5), on the clean faces of conductors", "what_changes": "the face", "about": "These values are gathered from the members' own records, and the series may have further members that aren't given here. A pair of members is compared in the methods that have both. The methods disagree on it if two put it in opposite orders, each by more than any stated margin, and it's otherwise too close to tell if one is within that margin. Signs are counted likewise. A percentage is null where the mean size is within the margin. Agreement between methods doesn't show that they're right.", "quantities": [{"quantity": "the reaction's energy, in eV", "methods_and_checks": ["Plane-wave PAW DFT. rev-vdW-DF2 made the structures and vibrations, from starts that learned potentials proposed, and r²SCAN+rVV10, optB88-vdW and RPBE are single points on those structures. optB88-vdW is close kin to rev-vdW-DF2, so their agreement shows little, and RPBE has no dispersion, so it binds large fragments too weakly. A star marks what is adsorbed. Each fragment is alone in its cell on a clean face, where a film that grows is crowded and rough. Energies are electronic, with no zero-point energy unless they say so. Against 9 binding energies of H, O and small molecules on Ru, Rh and Ir, derived from measurements, the mean absolute error was 0.33 eV (29% of the mean size) in rev-vdW-DF2, 0.49 (43%) in r²SCAN+rVV10, 0.33 (29%) in optB88-vdW and 0.29 (25%) in RPBE. In rev-vdW-DF2, all of them were too strong. RPBE's error is mostly that of NH₃ and two alkanes, which it binds too weakly or not at all. In rev-vdW-DF2, 7 differences between them of over 0.2 eV (0.61 on average) were 25% off, and 100% had the right sign. So rev-vdW-DF2 missed our pass mark (0.2 eV and 25%, with differences under 50% off and 85% right in sign). Trends between faces are barely tested. No measured case had a halogen, a precursor or a large ligand, or was on Mo or a compound. In all 26 whole reactions that were checked against tabulated enthalpies (of metal halides, carbonyls and RuO₄), all four methods put the way from the gaseous precursor to the film too far uphill, by a mean 1.6 to 1.9 eV a molecule (47% to 57% of the mean size). Their spread doesn't show this error, and how it's shared among the steps is unknown."], "members": [{"member": "Al₃Ti(110)", "note": "Ti(N(CH3)2)3(Cp)* is taken as it lands from the gas, with no full bond from its Ti to the slab. A form with one may be much lower, and may be the one in which it lands on another face. Ti(N(CH3)2)2(Cp)* has a moment in r²SCAN+rVV10 that differs from rev-vdW-DF2's by over 2 μB, so that energy may include the slab's own magnetism.", "rev-vdW-DF2": -1.39, "r²SCAN+rVV10": -1.56, "RPBE": -1.16}, {"member": "C49-TiSi₂(021)", "note": "Ti(N(CH3)2)3(Cp)* is taken as it lands from the gas, with no full bond from its Ti to the slab. A form with one may be much lower, and may be the one in which it lands on another face.", "rev-vdW-DF2": -1.05, "r²SCAN+rVV10": -1.14, "optB88-vdW": -0.86, "RPBE": -0.47}, {"member": "C54-TiSi₂(111)", "note": "Ti(N(CH3)2)3(Cp)* is taken as it lands from the gas, with no full bond from its Ti to the slab. A form with one may be much lower, and may be the one in which it lands on another face.", "rev-vdW-DF2": -0.79, "r²SCAN+rVV10": -0.76, "optB88-vdW": -0.68, "RPBE": -0.41}, {"member": "C54-TiSi₂(131)", "note": "Ti(N(CH3)2)3(Cp)* is taken as it lands from the gas, with no full bond from its Ti to the slab. A form with one may be much lower, and may be the one in which it lands on another face. Ti(N(CH3)2)3(Cp)* has a ring that lies on the slab, and holds its Ti by only one carbon, so it's well on the way to splitting.", "rev-vdW-DF2": -2.41, "r²SCAN+rVV10": -2.67, "optB88-vdW": -2.37, "RPBE": -2.32}, {"member": "TiN(100)", "note": "Ti(N(CH3)2)3(Cp)* is taken as it lands from the gas, with no full bond from its Ti to the slab. A form with one may be much lower, and may be the one in which it lands on another face.", "rev-vdW-DF2": -2.01, "r²SCAN+rVV10": -1.64, "optB88-vdW": -1.83, "RPBE": -2.0}, {"member": "TiSi(210)", "note": "Ti(N(CH3)2)3(Cp)* is taken as it lands from the gas, with no full bond from its Ti to the slab. A form with one may be much lower, and may be the one in which it lands on another face.", "rev-vdW-DF2": -1.78, "r²SCAN+rVV10": -1.87, "optB88-vdW": -1.67, "RPBE": -0.98}, {"member": "γ-TiAl(110)", "note": "Ti(N(CH3)2)3(Cp)* is taken as it lands from the gas, with no full bond from its Ti to the slab. A form with one may be much lower, and may be the one in which it lands on another face.", "rev-vdW-DF2": -1.21, "r²SCAN+rVV10": -1.32, "optB88-vdW": -1.1, "RPBE": -0.97}]}, {"quantity": "the barrier, as the rise from the reactants to the highest of them, the top and the products, in eV"}]}